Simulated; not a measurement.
{"formula": "AgCuF5", "space_group": "P-1", "property": "magnetic ground state among collinear orders", "method": {"name": "r²SCAN+U (U = 3 eV on Cu)", "program": "dft", "known_error": "It can choose the wrong order, or give one to a crystal that really has none, and on three antiferromagnets of divalent Cu in our tests, r²SCAN with a U made the strongest coupling 1.3 to 1.9 times the measured one. Its competing phases and elements may have used any of our builds. Put on one zero, their energies agreed within 0.13 meV per atom in nine of ten, but about one magnetic run in fifty ended in another state."}, "notes": ["The moments are spins alone, and a site's is that within a sphere whose radius is about 0.4 of its atom's shortest bond.", "In our tests on five chlorides and bromides, the gap in r²SCAN with a U was up to 1.5 eV too narrow. We have tested no fluoride, whose gap may be several eV too narrow.", "Where Cu is beyond divalent, the gap and the moments can be false: r²SCAN with a U gave both to LaCuO₃, whose films are paramagnetic metals (Wang et al., arXiv:2504.07369, 2025)."], "caution": "Some of these results are doubtful; see the notes after them.", "structure": {"cell": {"a": 3.74, "b": 5.386, "c": 5.17, "alpha": 95.44, "beta": 106.21, "gamma": 104.99}, "sites": [["Ag", "1a", 0, 0, 0], ["Cu", "1g", 0, 0.5, 0.5], ["F", "1h", 0.5, 0.5, 0.5], ["F", "2i", 0.0568, 0.2998, 0.8235], ["F", "2i", 0.2362, 0.84, 0.7571]], "relaxed_in": "r²SCAN+U (U = 3 eV on Cu)", "starting_structure": "a calculated one, made by putting other elements into a structure from the Materials Project or the Crystallography Open Database and relaxing it with the learned potential PET-OMat"}, "values": {"magnetic_order": "antiferromagnetic", "kind_of_order_is_decided_in_this_method": true, "net_moment_μB_per_formula_unit": 0.0, "site_moments_μB": {"Ag": [0.04, -0.04], "Cu": [0.83, -0.83]}, "list_of_orders": [{"order": "the ground state's order (spins opposed in all of the Cu–Cu pairs at 3.75 Å, none at 5.17 Å and none at 5.39 Å)", "energy_meV_per_magnetic_atom": -57}, {"order": "spins opposed in all of the Cu–Cu pairs at 3.75 Å, all at 5.17 Å and all at 5.39 Å", "energy_meV_per_magnetic_atom": -57}, {"order": "spins opposed in all of the Cu–Cu pairs at 3.75 Å, none at 5.17 Å and all at 5.39 Å", "energy_meV_per_magnetic_atom": -56}, {"order": "spins opposed in all of the Cu–Cu pairs at 3.75 Å, all at 5.17 Å and none at 5.39 Å", "energy_meV_per_magnetic_atom": -56}, {"order": "parallel spins", "energy_meV_per_magnetic_atom": 0}]}, "ground_state": {"method": "r²SCAN+U", "program": "dft", "energy_above_hull_meV_per_atom": 1}, "notes_on_the_results": {"notes": ["By their coarse meshes of k-points, the list's energies can be several meV off.", "Spins are opposed in all of the Cu–Cu pairs at 3.74 Å and in none at 5.17 Å. The spins form alternating (100) layers, 3.4 Å apart. The pairs that F bridges at over 140° are Cu–F–Cu at 3.74 Å (180°), all opposed.", "This is the lowest state found from ten collinear starts. The list's distances and energies, per Cu, are from rougher runs with fewer k-points, on the structure relaxed from parallel spins. With the two compared states relaxed and with the full k-points, this state lies 57 meV per Cu below parallel spins. The list leaves out further states, from −29 up.", "The electrons with a U may settle in several states, and this is the lowest that a search found in this cell."]}}